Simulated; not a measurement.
{"formula": "ScCrTeO6", "space_group": "P-31c", "property": "refractive index and optical absorption", "method": {"name": "r²SCAN+U by independent particles, moved to HSE06's gap, without excitons, local fields, phonons or spin–orbit coupling", "program": "dft", "known_error": "We have no test on magnets, and in our tests on 54 other crystals with direct gaps over 1.2 eV, it missed the refractive index measured below the gap by 3% on average."}, "notes": ["In a magnet one shift for all transitions is crude, and those within an ion's own shell, which colour many such crystals, are missing. If p, d or f levels of Te form a band edge, spin–orbit coupling mixes them, which can brighten a weak or forbidden transition, though not one that parity forbids, and can shrink the spread between polarisations.", "The onsets share the error of HSE06's gap. In our tests on 44 magnetic insulators of 3d metals, HSE06 missed the measured gap, mostly an edge of absorption, by 0.7 eV on average, and was usually too wide.", "The remaining notes are on the crystal's structure and ground state.", "In our tests on oxides, the gap in r²SCAN with a U missed measured ones by 0.5 eV on average, and was about as often too wide as too narrow.", "r²SCAN+U can choose the wrong magnetic order, or give one to a crystal that really has none."], "caution": "Some of these results are doubtful; see the notes after them.", "structure": {"cell": {"a": 5.056, "c": 9.101}, "sites": [["Sc", "2b", 0, 0, 0], ["Cr", "2c", "1/3", "2/3", 0.25], ["Te", "2d", "2/3", "1/3", 0.25], ["O", "12i", 0.0085, 0.3537, 0.6341]], "relaxed_in": "r²SCAN+U (U = 1 eV on Cr)", "starting_structure": "a calculated one from the Open Quantum Materials Database"}, "values": {"refractive_index_at_long_wavelengths": 2.01, "electronic_permittivity": 4.04, "refractive_index_at_589_nm": 2.05, "refractive_index_at_589_nm_by_polarisation": {"across c": 2.08, "along c": 1.98}, "birefringence_at_long_wavelengths": 0.096, "birefringence_at_589_nm": 0.104, "abbe_number": 36, "onset_of_direct_absorption_at_1_per_μm_eV": 4.43, "onset_above_band_gap_eV": 0.31, "onset_of_direct_absorption_at_10_per_μm_eV": 5.83, "direct_absorption_at_589_nm_per_μm": 0, "efficiency_of_an_ideal_solar_cell_0.5_μm_thick_by_direct_absorption_percent": 0.0}, "ground_state": {"method": "r²SCAN+U", "program": "dft", "energy_above_hull_meV_per_atom": 21, "magnetic_order": "antiferromagnetic"}, "notes_on_the_results": {"notes": ["Every transition is moved up by 1.38 eV, which makes the least direct gap 4.24 eV, as in HSE06. The band gap in HSE06 is 4.12 eV, and without phonons nothing is absorbed between the two.", "The transition across r²SCAN+U's least direct gap is weak: its Kane energy 2|p|²/m is 0.01 eV, as a mean over polarisations (0.02 across c and 0.00 along c). Several states lie at each end, and the Kane energy is summed over those at one end. The first transition at that point whose mean Kane energy is 1 eV or more lies 2.53 eV higher.", "Some polarisation reaches 1 per μm at 4.36 eV, and at 4.68 eV all of them do, a spread of 0.32 eV. By axis, it is first reached at 4.40 eV across c and 4.67 eV along c.", "Up to 11 eV, the mean ε₂, smoothed, has peaks of 0.70 at 5.1 eV, 5.9 at 8.0 eV and 4.8 at 10.5 eV.", "The order of its spins splits polarisations that the given structure makes alike, so the spread of the onsets is unsure, and the birefringence may owe something to that order."]}, "run_times": {"this_property": ["HSE06 single point with band energies (36 atoms, 16 k-points, bands at 5 k-points, spin-polarised): 1.9 min on 16 vCPUs (AMD EPYC).", "r²SCAN+U single point with independent-particle optics, 2 runs (36 atoms, 128 k-points, spin-polarised): 48 s (1 k-point for the optics, 93 empty bands) and 82 min (134 empty bands) on 16 vCPUs (AMD EPYC).", "Together these used 23 vCPU-hours."]}}